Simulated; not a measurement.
{"formula": "C2H10AlB5N2O10", "space_group": "Pc", "property": "surface energy and band edges", "of": {"face": "(0 1 0)", "termination": "H (out of OH), with O (out of OH) at 0.20 Å and H at 0.65 Å beneath it as cut"}, "method": {"name": "r²SCAN+rVV10 on a slab, with HSE06 for the band edges that are marked so", "program": "dft", "known_error": "In our tests on ten faces, ionisation energies were on average 0.4 eV off in HSE06 and 0.8 in r²SCAN, and up to 1.1 and 1.7 too low (MgO), and seven faces' affinities 0.3 and 0.4 eV off on average, and up to 0.9 and 1.2; the surface energy is untested."}, "notes": ["The cut parts groups that share a corner in the crystal, and leaves the bridging O on only one of them. Such a face may bond again in a way that wasn't found, and lie much lower.", "The band edges are the crystal's own, and leave out the face's states in the gap.", "The cut isn't flat, but goes round some atoms.", "The slab is bare and stoichiometric. A learned potential (PET-OMat) chose its cut and starting positions, from which r²SCAN+rVV10 relaxed it, with its middle held. A reconstruction may have been missed.", "The remaining notes are on the crystal's structure and ground state.", "The gap in r²SCAN+rVV10 is typically 20 to 30% too narrow, by our tests."], "caution": "Some of these results are doubtful; see the notes after them.", "structure": {"cell": {"a": 6.657, "b": 7.963, "c": 10.382, "beta": 98.04}, "sites": [["N", "2a", 0, 0.1068, 0], ["N", "2a", 0.0525, 0.3129, 0.6808], ["H", "2a", 0.0783, 0.0692, 0.7558], ["H", "2a", 0.0804, 0.4362, 0.7072], ["H", "2a", 0.1519, 0.1141, 0.043], ["H", "2a", 0.1384, 0.2826, 0.6074], ["H", "2a", 0.2591, 0.2128, 0.8336], ["H", "2a", 0.8017, 0.2205, 0.8511], ["H", "2a", 0.9085, 0.1346, 0.0718], ["H", "2a", 0.8992, 0.3048, 0.6435], ["H", "2a", 0.9636, -0.012, 0.9663], ["H", "2a", 0.9856, 0.3561, 0.9359], ["Al", "2a", 0.5016, 0.1953, 0.4801], ["B", "2a", 0.105, 0.262, 0.3686], ["B", "2a", 0.3682, 0.3158, 0.2167], ["B", "2a", 0.5589, 0.12, 0.0944], ["B", "2a", 0.5964, 0.4566, 0.6666], ["B", "2a", 0.7413, 0.2931, 0.2765], ["C", "2a", 0.0998, 0.1976, 0.7926], ["C", "2a", 0.9604, 0.2311, 0.8937], ["O", "2a", 0.169, 0.3202, 0.2572], ["O", "2a", 0.2377, 0.2118, 0.474], ["O", "2a", 0.3749, 0.1781, 0.1217], ["O", "2a", 0.406, 0.4765, 0.1585], ["O", "2a", 0.5387, 0.2799, 0.3271], ["O", "2a", 0.5712, -0.013, 0.4945], ["O", "2a", 0.6296, 0.3056, 0.6107], ["O", "2a", 0.7355, 0.1729, 0.1679], ["O", "2a", 0.7615, 0.4629, 0.2321], ["O", "2a", 0.9022, 0.2482, 0.3795]], "relaxed_in": "r²SCAN+rVV10", "starting_structure": "a measured one from the Crystallography Open Database", "slab": {"atoms": 180, "thickness_A": 23.9, "surface_cell": {"a": 6.66, "b": 10.38, "gamma": 82.0}}}, "values": {"surface_energy_J_per_m2": 0.96, "ionisation_energy_eV": 7.54, "electron_affinity_eV": 1.65, "ionisation_energy_hse06_eV": 8.37, "electron_affinity_hse06_eV": 1.17, "gap_at_face_eV": 3.37, "filled_surface_states_above_valence_top_eV": 2.52, "tensile_surface_stress_averaged_over_directions_N_per_m": -0.4, "outer_atoms_move_out_from_slab_middle_A": {"H": 0.14}}, "ground_state": {"method": "r²SCAN+rVV10", "program": "dft", "energy_above_hull_meV_per_atom": 46, "magnetic_order": "none"}, "notes_on_the_results": {"notes": ["Relaxing moves Al atoms by up to 1.4 Å, so the values are of a face that has rearranged, and may no longer end as it was cut.", "The cut breaks 2.9 Al–O (1.72 Å) bonds per nm², besides 2.9 H···O (2.10 Å) hydrogen bonds, for the two new faces together."]}, "run_times": {"this_property": ["The learned potential PET-OMat, first guess at the structure, which DFT may not use (60 atoms): 20 s on 4 vCPUs (AMD EPYC).", "The learned potential PET-OMat, screening and relaxations of candidate slabs, 6 runs: from 7.3 min (at most 128 atoms, 1 face) to 20 min (at most 200 atoms, 7 faces) on 16 vCPUs, summing to 69 min.", "r²SCAN+rVV10 single point, 15 runs: from 17 s (60 atoms, 30 k-points) to 2.0 min (180 atoms, 8 k-points, cell with vacuum) on 16 vCPUs (Intel Xeon), summing to 12 min.", "r²SCAN+rVV10 relaxation in a fixed cell, 4 runs (6 k-points, cell with vacuum): from 78 s (120 atoms, 13 steps) to 2.1 min (180 atoms, 8 steps) on 16 vCPUs (Intel Xeon), summing to 7.0 min.", "r²SCAN+rVV10 single point with band energies, 4 runs: from 10 s (60 atoms, 12 k-points, bands at 1 k-point) to 3.3 min (180 atoms, 6 k-points, bands at 14 k-points, cell with vacuum) on 16 vCPUs (Intel Xeon), summing to 6.5 min.", "HSE06 single point, 3 runs: from 39 s (60 atoms, 12 k-points) to 2.0 min (120 atoms, 4 k-points, cell with vacuum) on 16 vCPUs (Intel Xeon), summing to 4.0 min.", "Together these used 26 vCPU-hours.", "These runs were for 5 cuts of its faces together."]}}